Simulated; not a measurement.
{"formula": "CoAs3", "space_group": "Im-3", "property": "relaxed structure and ground state", "method": {"name": "HSEsol", "program": "dft", "in_general": "The crystal is relaxed with density functional theory in a plane-wave PAW code, using HSEsol, a hybrid of PBEsol with a quarter of exact exchange at short range, with spin. DFT starts from a learned potential's guess (PET-MAD or PET-OMat) where that lies near the starting structure, and from the starting structure too where the guess goes far. A few collinear magnetic orders are tried wherever a moment survives, and the relaxation keeps the starting symmetry unless such an order lowers it. All this is at 0 K, for perfectly ordered crystals, without zero-point energy, spin–orbit coupling, a Hubbard U or long-range dispersion forces. Here r²SCAN relaxes each crystal first and searches its magnetic orders. HSEsol then relaxes it again on a coarser k-mesh, and its energy is corrected to the usual mesh by the change that r²SCAN shows between the two. In HSE06, where we tested it, that leaves an error of about 2 meV per atom in an insulator, and up to 20 in a metal. Where both functionals give a crystal no moments and a gap of over 0.15 eV, and r²SCAN shows that the coarser mesh displaces its structure, that is corrected in the same way.", "caveats": ["The hcp Co that was compared keeps the crystal's symmetry. In our tests in HSE06, a state of its d orbitals with lower symmetry lay up to 0.11 eV per atom below that, though still above fcc Co.", "If this gap lies between the filled and the empty d levels of Co, a hybrid may overstate it, since in pyrite HSE06 sets such levels over 1 eV farther apart than GW does (Zhang and Jiang, 2021, Front. Chem. 9, 747972).", "HSEsol keeps HSE06's screening length, which HSE06's authors chose partly by its agreement with 13 solids' measured band gaps, and this crystal may have been among them."]}, "notes": ["The hcp Co that was compared keeps the crystal's symmetry. In our tests in HSE06, a state of its d orbitals with lower symmetry lay up to 0.11 eV per atom below that, though still above fcc Co."], "structure": {"cell": {"a": 8.095}, "sites": [["Co", "8c", 0.25, 0.25, 0.25], ["As", "24g", 0, 0.1508, 0.3425]], "relaxed_in": "HSEsol", "starting_structure": "a measured one from the Crystallography Open Database", "before_relaxation": {"space_group": "Im-3", "cell": {"a": 8.195}, "sites": [["Co", "8c", 0.25, 0.25, 0.25], ["As", "24g", 0, 0.1503, 0.3431]]}}, "values": {"volume_Å3_per_atom": 16.58, "density_g_per_cm3": 7.11, "formation_energy_eV_per_atom": -0.336, "band_gap_eV": 0.5, "least_direct_gap_eV": 0.67, "magnetic_order": "none"}, "measured": ["Measured at an unlisted temperature: a = 8.195 Å (Mandel and Donohue, Acta Crystallographica B 27, 2288, 1971; COD 2106188). The relaxed volume is 3.6% smaller. In the measured cell, the relaxed fractional coordinates put every atom within 0.01 Å of its measured place."], "notes_on_the_results": {"notes": ["Relaxed CoAs₃: space group Im-3, 16 atoms in the primitive cell, 16.58 Å³ per atom, 7.11 g/cm³", "Neighbours: Co has 6 As at 2.30 Å [CoAs₆ octahedron, angles 85 to 95°]. As has 2 Co at 2.30 Å and 2 As at 2.44 and 2.55 Å.", "Formation energy: −0.336 eV per atom, from ferromagnetic fcc Co (space group Fm-3m; HSEsol puts this form 172 meV per atom lower than hcp Co) and black As (space group Cmce; HSEsol puts this form 19 meV per atom lower than grey As).", "Magnetism: no moments. No lower state with moments came from a search in r²SCAN, or from a start with high spins in HSEsol.", "r²SCAN had relaxed the crystal to 17.23 Å³ per atom.", "Band gap (HSEsol): 0.50 eV, indirect, from Γ to H. The least direct gap is 0.67 eV, at Γ. If this gap lies between the filled and the empty d levels of Co, a hybrid may overstate it, since in pyrite HSE06 sets such levels over 1 eV farther apart than GW does (Zhang and Jiang, 2021, Front. Chem. 9, 747972). On this structure r²SCAN's gap is 0.18 eV, from Γ to a point near k = (0.29, 0, 0.09), and its least direct gap is 0.25 eV. Here k is in the reciprocal axes of the conventional cell."]}, "run_times": {"this_calculation": ["r²SCAN single point, 6 runs (16 atoms): from 4 s (4×4×4 k-mesh, light settings) to 18 s (32 k-points, spin-polarised) on 4 vCPUs (AMD EPYC), summing to 61 s.", "r²SCAN relaxation (16 atoms, 4×4×4 k-mesh, 4 steps): 20 s on 4 vCPUs (AMD EPYC).", "HSEsol single point, 3 runs (16 atoms, 3×3×3 k-mesh): from 26 s to 83 s (spin-polarised) on 16 vCPUs (AMD EPYC), summing to 2.8 min.", "HSEsol relaxation (16 atoms, 3×3×3 k-mesh, 5 steps): 2.6 min on 16 vCPUs (Intel Xeon).", "r²SCAN single point with band energies, 3 runs (16 atoms, 5×5×5 k-mesh): from 13 s (bands at 16 k-points) to 24 s (bands at 21 k-points) on 4 vCPUs, summing to 55 s.", "HSEsol single point with band energies, 2 runs (16 atoms, 4×4×4 k-mesh): 53 s (bands at 1 k-point) and 67 s (bands at 2 k-points) on 16 vCPUs (AMD EPYC).", "Together these used 2.1 vCPU-hours."]}}